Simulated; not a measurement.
{"formula": "NbAgZn2", "space_group": "P4/mmm", "property": "relaxed structure and formation energy", "method": {"name": "r²SCAN", "program": "dft", "known_error": "On alloys and other crystals with few anions or none in our tests, it missed measured formation enthalpies by 0.05 eV per atom and volumes by 1.5% on average. Its competing phases and elements may have used any of our builds. Put on one zero, their energies agreed within 0.13 meV per atom in nine of ten, but about one magnetic run in fifty ended in another state."}, "notes": ["A learned potential took the relaxation's first steps, and DFT finished it. No distortion of lower symmetry was looked for, except any that an order of spins or orbitals brings, so the crystal may be unstable against one.", "The hull is built from a list of measured and predicted phases of these elements, in the same method. Most of those were relaxed by a learned potential and then loosely by DFT, which in a few left the potential's cell as it was.", "In our tests the cohesive energies of 22 transition metals missed by 0.4 eV per atom on average, and a compound carries its elements' errors in proportion.", "The states at the Fermi level are averaged over about 0.1 eV.", "The formation energy is relative to bcc Nb, fcc Ag and hcp Zn.", "Our list of phases has no other structure of this formula, so none was compared."], "values": {"formation_energy_eV_per_atom": -0.088, "energy_above_hull_meV_per_atom": 86, "cohesive_energy_eV_per_atom": 3.15, "band_gap_eV": 0.0, "states_at_fermi_level_per_eV_per_atom": 0.36, "unenhanced_sommerfeld_coefficient_mJ_per_K2_per_mol_of_atoms": 0.84, "density_g_per_cm3": 8.77, "volume_Å3_per_atom": 15.7, "magnetic_order": "none", "dimensions_of_bonding": 3, "is_polar": false, "nearest_neighbours_Å": {"Ag–Zn": 2.76, "Nb–Zn": 2.82}, "neighbours": {"Nb": "8 Zn at 2.82 Å and 4 Nb at 2.86 Å [cuboctahedron]", "Ag": "8 Zn at 2.76 Å and 4 Ag at 2.86 Å [cuboctahedron]", "Zn": "4 Ag at 2.76 Å, 4 Nb at 2.82 Å and 4 Zn at 2.86 Å [cuboctahedron]"}, "shortest_distances_of_other_pairs_Å": {"Nb–Ag": 3.85}, "lowest_mixture_of_other_formulas": [{"formula": "NbZn2", "space_group": "P6_3/mmc", "share_of_atoms": 0.75, "formation_energy_eV_per_atom": -0.232, "structure_is_from": "the Materials Project"}, {"formula": "Ag", "share_of_atoms": 0.25}], "energy_above_that_mixture_meV_per_atom": 86}, "structure": {"cell": {"a": 2.855, "c": 7.703}, "sites": [["Nb", "1a", 0, 0, 0], ["Ag", "1b", 0, 0, 0.5], ["Zn", "2h", 0.5, 0.5, 0.2562]], "relaxed_in": "r²SCAN", "before_relaxation": {"source": "a calculated one from the Alexandria database", "space_group": "P4/mmm", "cell": {"a": 2.865, "c": 7.895}, "sites": [["Nb", "1a", 0, 0, 0], ["Ag", "1b", 0, 0, 0.5], ["Zn", "2h", 0.5, 0.5, 0.2536]]}}, "notes_on_the_results": {"notes": ["No lower state came from starting with parallel or opposed spins."]}, "run_times": {"relaxation_and_ground_state": ["The learned potential PET-MAD, first guess at the structure, which DFT may not use (4 atoms): 11 s on 4 vCPUs (AMD EPYC).", "r²SCAN single point, 10 runs: from 6 s (4 atoms, 486 k-points, light settings) to 27 s (8 atoms, 288 k-points, spin-polarised, light settings) on 4 vCPUs (Intel Xeon), summing to 2.2 min.", "r²SCAN relaxation (4 atoms, 588 k-points, 5 steps): 17 s on 4 vCPUs (Intel Xeon).", "r²SCAN relaxation (4 atoms, 3,380 k-points, 6 steps): 11 s on 16 vCPUs (AMD EPYC).", "r²SCAN single point with band energies (4 atoms, 726 k-points, bands at 288 k-points): 10 s on 4 vCPUs (Intel Xeon).", "Together these used 14 vCPU-minutes."]}}